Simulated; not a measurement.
{"formula": "SnB2S4", "space_group": "Cccm", "property": "infrared spectrum", "method": {"name": "r²SCAN, from the harmonic vibrations at Γ and the Born charges", "program": "dft", "known_error": "In our tests of r²SCAN on 200 measured infrared and Raman lines of 41 crystals, half of the frequencies were within 1.6% and nine in ten within 7%, soft ones worst, but no intensity was compared with a measurement."}, "notes": ["By symmetry, the optical modes are 5Ag + 6B1g + 5B2g + 5B3g, seen in Raman spectra alone; 3B1u + 6B2u + 6B3u, seen in infrared spectra alone; and 3Au, seen in neither.", "Only a few kinds of bond are examined in naming a mode's motion, so it may also stretch others.", "The lines are at their harmonic, transverse frequencies, and a negative one is imaginary. Stability away from Γ wasn't calculated. Intensities are areas, averaged over directions and for a mole of the formula as it's written. A relative one has the largest as 100, and is null where symmetry forbids the line. Brackets give the direction of the field that is absorbed. Only the main shares of the kinetic energy are given.", "The values leave out spin–orbit coupling.", "The remaining notes are on the crystal's structure and ground state.", "The gap in r²SCAN is typically 20 to 30% too narrow, by our tests."], "caution": "Some of these results are doubtful; see the notes after them.", "values": {"infrared_active_lines": 15, "strongest_line_cm-1": null, "as_calculated_for_the_unstable_structure": {"strongest_line_cm-1": 605, "its_intensity_km_per_mol": 1714, "total_intensity_km_per_mol": 4018, "highest_polar_longitudinal_frequency_cm-1": 723, "lines": [{"frequency_cm-1": -27, "symmetry": "B2g", "relative_intensity": null, "raman_active": true, "kinetic_energy": "Sn 99%"}, {"frequency_cm-1": 29, "symmetry": "B3g", "relative_intensity": null, "raman_active": true, "kinetic_energy": "Sn 97%"}, {"frequency_cm-1": 38, "symmetry": "B2u (∥ b)", "relative_intensity": 23, "raman_active": false, "kinetic_energy": "Sn 47%, S 45%"}, {"frequency_cm-1": 60, "symmetry": "B1u (∥ c)", "relative_intensity": 23, "raman_active": false, "kinetic_energy": "Sn 55%, S 38%"}, {"frequency_cm-1": 60, "symmetry": "B3u (∥ a)", "relative_intensity": 6, "raman_active": false, "kinetic_energy": "S 51%, Sn 39%"}, {"frequency_cm-1": 76, "symmetry": "B3g", "relative_intensity": null, "raman_active": true, "kinetic_energy": "S 97%"}, {"frequency_cm-1": 85, "symmetry": "B3u (∥ a)", "relative_intensity": 0, "raman_active": false, "kinetic_energy": "S 72%, Sn 17%"}, {"frequency_cm-1": 92, "symmetry": "B2u (∥ b)", "relative_intensity": 2, "raman_active": false, "kinetic_energy": "S 78%"}, {"frequency_cm-1": 119, "symmetry": "B1g", "relative_intensity": null, "raman_active": true, "kinetic_energy": "Sn 100%"}, {"frequency_cm-1": 132, "symmetry": "Au", "relative_intensity": null, "raman_active": false, "kinetic_energy": "S 83%, B 17%"}, {"frequency_cm-1": 150, "symmetry": "B2g", "relative_intensity": null, "raman_active": true, "kinetic_energy": "S 99%"}, {"frequency_cm-1": 220, "symmetry": "B2g", "relative_intensity": null, "raman_active": true, "kinetic_energy": "S 100%"}, {"frequency_cm-1": 231, "symmetry": "B3g", "relative_intensity": null, "raman_active": true, "kinetic_energy": "S 96%"}, {"frequency_cm-1": 251, "symmetry": "B3u (∥ a)", "relative_intensity": 3, "raman_active": false, "kinetic_energy": "S 99%"}, {"frequency_cm-1": 257, "symmetry": "Au", "relative_intensity": null, "raman_active": false, "kinetic_energy": "S 99%"}, {"frequency_cm-1": 262, "symmetry": "B1u (∥ c)", "relative_intensity": 2, "raman_active": false, "kinetic_energy": "S 98%"}, {"frequency_cm-1": 264, "symmetry": "B2u (∥ b)", "relative_intensity": 2, "raman_active": false, "kinetic_energy": "S 98%"}, {"frequency_cm-1": 269, "symmetry": "B3g", "relative_intensity": null, "raman_active": true, "kinetic_energy": "S 92%"}, {"frequency_cm-1": 273, "symmetry": "B2g", "relative_intensity": null, "raman_active": true, "kinetic_energy": "S 86%"}, {"frequency_cm-1": 277, "symmetry": "B1g", "relative_intensity": null, "raman_active": true, "kinetic_energy": "S 86%"}, {"frequency_cm-1": 284, "symmetry": "Ag", "relative_intensity": null, "raman_active": true, "kinetic_energy": "S 86%"}, {"frequency_cm-1": 376, "symmetry": "B1g", "relative_intensity": null, "raman_active": true, "kinetic_energy": "S 95%"}, {"frequency_cm-1": 377, "symmetry": "B3u (∥ a)", "relative_intensity": 0, "raman_active": false, "kinetic_energy": "S 100%"}, {"frequency_cm-1": 380, "symmetry": "Ag", "relative_intensity": null, "raman_active": true, "kinetic_energy": "S 94%"}, {"frequency_cm-1": 380, "symmetry": "B2u (∥ b)", "relative_intensity": 2, "raman_active": false, "kinetic_energy": "S 100%"}, {"frequency_cm-1": 422, "symmetry": "B1g", "relative_intensity": null, "raman_active": true, "kinetic_energy": "S 100%"}, {"frequency_cm-1": 425, "symmetry": "Ag", "relative_intensity": null, "raman_active": true, "kinetic_energy": "S 100%"}, {"frequency_cm-1": 566, "symmetry": "B2g", "relative_intensity": null, "raman_active": true, "kinetic_energy": "B 86%", "motion": "stretches B–S"}, {"frequency_cm-1": 567, "symmetry": "B3g", "relative_intensity": null, "raman_active": true, "kinetic_energy": "B 88%", "motion": "stretches B–S"}, {"frequency_cm-1": 571, "symmetry": "B1g", "relative_intensity": null, "raman_active": true, "kinetic_energy": "B 85%", "motion": "stretches B–S"}, {"frequency_cm-1": 573, "symmetry": "Ag", "relative_intensity": null, "raman_active": true, "kinetic_energy": "B 85%", "motion": "stretches B–S"}, {"frequency_cm-1": 605, "symmetry": "B3u (∥ a)", "relative_intensity": 100, "raman_active": false, "kinetic_energy": "B 85%", "motion": "stretches B–S"}, {"frequency_cm-1": 606, "symmetry": "B2u (∥ b)", "relative_intensity": 2, "raman_active": false, "kinetic_energy": "B 84%, S 15%", "motion": "stretches B–S"}, {"frequency_cm-1": 669, "symmetry": "B1u (∥ c)", "relative_intensity": 20, "raman_active": false, "kinetic_energy": "B 83%, S 17%", "motion": "stretches B–S"}, {"frequency_cm-1": 670, "symmetry": "B3u (∥ a)", "relative_intensity": 31, "raman_active": false, "kinetic_energy": "B 84%, S 16%", "motion": "stretches B–S"}, {"frequency_cm-1": 676, "symmetry": "B2u (∥ b)", "relative_intensity": 19, "raman_active": false, "kinetic_energy": "B 84%, S 16%", "motion": "stretches B–S"}, {"frequency_cm-1": 688, "symmetry": "Au", "relative_intensity": null, "raman_active": false, "kinetic_energy": "B 82%, S 18%", "motion": "stretches B–S"}, {"frequency_cm-1": 777, "symmetry": "Ag", "relative_intensity": null, "raman_active": true, "kinetic_energy": "B 95%", "motion": "stretches B–S"}, {"frequency_cm-1": 780, "symmetry": "B1g", "relative_intensity": null, "raman_active": true, "kinetic_energy": "B 95%", "motion": "stretches B–S"}]}}, "structure": {"cell": {"a": 5.167, "b": 10.068, "c": 10.076}, "sites": [["Sn", "4a", 0, 0, 0.25], ["B", "8l", 0.0004, 0.2542, 0], ["S", "8k", 0.25, 0.25, 0.1428], ["S", "8l", 0.2439, 0.8923, 0]], "relaxed_in": "r²SCAN", "starting_structure": "a calculated one, made by putting other elements into a structure from the Materials Project or the Crystallography Open Database and relaxing it with the learned potential PET-OMat"}, "ground_state": {"method": "r²SCAN", "program": "dft", "energy_above_hull_meV_per_atom": 47, "magnetic_order": "none"}, "notes_on_the_results": {"notes": ["No line or strength counts as a value, since the structure is unstable.", "The Born charges, as means over directions and each element's atoms, are 4.44 for Sn, 1.61 for B and −1.91 for S. A line's dipole needn't follow from the mean Born charges, since their principal values run from 2.62 to 5.41 for Sn, from 0.83 to 3.08 for B and from −2.82 to −1.23 for S.", "An imaginary frequency means that in r²SCAN the crystal would distort along that vibration. Moving the atoms along the vibration at 27i cm⁻¹ would lower the space group to C2/c.", "The remaining notes are on the crystal's structure and ground state.", "Another structure of this formula, one built by analogy with a form of SrB₂S₄, in space group P2_1/c, lies 27 meV per atom below the crystal."]}, "run_times": {"this_property": ["r²SCAN DFPT Γ-point phonons, permittivity and Born charges with their ground state (14 atoms, 81 k-points, further k-points of its own for the field's response): 78 s on 16 vCPUs (Intel Xeon).", "r²SCAN DFPT Γ-point phonons with their ground state (14 atoms, 288 k-points): 1.9 min on 16 vCPUs (Intel Xeon).", "Together these used 52 vCPU-minutes."]}}